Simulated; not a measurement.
{"formula": "K2ZnP4O12", "space_group": "Cc", "property": "second-order optical susceptibility", "method": {"name": "r²SCAN perturbation theory to third order, for the electrons at low frequency with the ions held", "program": "The DFT code, with our own scripts for the figures over directions", "known_error": "In our tests on 17 crystals with gaps over 1.5 eV in r²SCAN, a main entry was typically 15% from the one measured with infrared light and at worst 3 times it, in NaNO₂, and small entries were far rougher."}, "notes": ["The response has local fields but no excitons, and keeps r²SCAN's own gap, which is about 5.8 eV on its k-mesh, though a mesh can miss the band edges.", "d is half of χ⁽²⁾, in Voigt's notation with x along a, y along b and z normal to both. Symmetry, and Kleinman's at low frequency, gives the entries that aren't listed, and all change sign in the inverted crystal.", "A powder's d is Kurtz and Perry's root mean square over orientations, which ignores phase matching. The largest d is a size, without its sign.", "Miller's ratio is the powder's d over the cube of the mean linear susceptibility.", "r²SCAN can make the gap of an oxide of Zn far too narrow and the electrons' response too large, as in our tests it made ZnO's d₃₃ three times what Zu et al. (arXiv:2304.14532) measured.", "The remaining notes are on the crystal's structure and ground state.", "The gap in r²SCAN is typically 20 to 30% too narrow, by our tests."], "values": {"powder_d_pm_per_V": 0.13, "largest_d_with_pump_and_harmonic_polarised_alike_pm_per_V": 0.26, "light_polarised_for_that_d": "at θ = 50° from z and φ = 180° from x", "d_pm_per_V": {"d13": 0.14, "d12": -0.11, "d31": -0.09, "d11": 0.09, "d33": 0.05, "d32": -0.04}, "refractive_indices_for_light_polarised": {"along b": 1.557, "at θ = 72° from z and φ = 180° from x": 1.565, "at θ = 18° from z and φ = 0° from x": 1.567}, "miller_ratio_pm_per_V": 0.044}, "structure": {"cell": {"a": 11.106, "b": 12.519, "c": 7.651, "beta": 102.7}, "sites": [["K", "4a", 0, 0.1261, 0], ["K", "4a", 0.2001, 0.3655, 0.8337], ["Zn", "4a", 0.367, 0.1553, 0.1684], ["P", "4a", 0.0316, 0.1599, 0.494], ["P", "4a", 0.1867, 0.3114, 0.3394], ["P", "4a", 0.2587, 0.0736, 0.7567], ["P", "4a", 0.4795, 0.0765, 0.6011], ["O", "4a", 0.0019, 0.2368, 0.6282], ["O", "4a", 0.0834, 0.2216, 0.3407], ["O", "4a", 0.1016, 0.4115, 0.2581], ["O", "4a", 0.1482, 0.0897, 0.5868], ["O", "4a", 0.2382, 0.142, 0.9075], ["O", "4a", 0.2559, 0.3407, 0.5203], ["O", "4a", 0.2567, 0.2787, 0.2014], ["O", "4a", 0.27, 0.0444, 0.2788], ["O", "4a", 0.3737, 0.1234, 0.6909], ["O", "4a", 0.4379, 0.4161, 0.8983], ["O", "4a", 0.4673, 0.0411, 0.0743], ["O", "4a", 0.4893, 0.1489, 0.4497]], "relaxed_in": "r²SCAN", "starting_structure": "a calculated one from the Materials Project"}, "ground_state": {"method": "r²SCAN", "program": "dft", "energy_above_hull_meV_per_atom": 5, "magnetic_order": "none"}, "run_times": {"this_property": ["r²SCAN DFPT Raman tensors and χ⁽²⁾ with their ground state (38 atoms, 2×2×2 k-mesh, 3×3×3 k-mesh for the density and further k-points of its own for the field's response): 2.9 min on 16 vCPUs (Intel Xeon)."]}}